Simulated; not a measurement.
{"formula": "KEuPSe4", "space_group": "P2_1/m", "property": "relaxed structure and ground state", "method": {"name": "PBEsol", "program": "dft", "in_general": "The crystal is relaxed with density functional theory in a plane-wave PAW code, using PBEsol, a GGA functional, with spin. DFT starts from a learned potential's guess (PET-MAD or PET-OMat) where that lies near the starting structure, and from the starting structure too where the guess goes far. A few collinear magnetic orders are tried wherever a moment survives, and the relaxation keeps the starting symmetry unless such an order lowers it. All this is at 0 K, for perfectly ordered crystals, without zero-point energy, spin–orbit coupling, a Hubbard U or long-range dispersion forces.", "caveats": ["PBEsol puts Eu's filled 4f levels too high, which narrows the gap of a compound of divalent Eu or closes it, and its volume can be 10% too small.", "The ground state's runs didn't search the filling of the open d or f shell, so a state of lower energy, perhaps with a gap, may have been missed."]}, "notes": ["PBEsol puts Eu's filled 4f levels too high, which narrows the gap of a compound of divalent Eu or closes it, and its volume can be 10% too small."], "caution": "Some of these results are doubtful; see the notes after them.", "values": {"volume_Å3_per_atom": 28.1, "density_g_per_cm3": 4.54, "formation_energy_eV_per_atom": -0.98, "band_gap_eV": 0.0, "magnetic_order": "antiferromagnetic", "net_spin_moment_μB_per_formula_unit": 0.0, "largest_atomic_spin_moment_μB": 6.73}, "structure": {"cell": {"a": 6.695, "b": 6.817, "c": 9.066, "beta": 108.05}, "sites": [["K", "2e", 0.2408, 0.25, 0.4334], ["Eu", "2e", 0.2711, 0.25, 0.9525], ["P", "2e", 0.6996, 0.25, 0.8086], ["Se", "2e", 0.8805, 0.25, 0.0597], ["Se", "2e", 0.9024, 0.25, 0.6577], ["Se", "4f", 0.4864, 0.5087, 0.7651]], "relaxed_in": "PBEsol", "starting_structure": "a measured one from the Crystallography Open Database", "before_relaxation": {"space_group": "P2_1/m", "cell": {"a": 6.847, "b": 6.952, "c": 9.044, "beta": 107.68}, "sites": [["K", "2e", 0.2265, 0.25, 0.4305], ["Eu", "2e", 0.2713, 0.25, 0.9525], ["P", "2e", 0.6985, 0.25, 0.8037], ["Se", "2e", 0.8702, 0.25, 0.0529], ["Se", "2e", 0.9007, 0.25, 0.655], ["Se", "4f", 0.4951, 0.5018, 0.7558]]}}, "measured": ["Measured at 173 K: a = 6.847 Å, b = 6.952 Å, c = 9.044 Å and β = 107.68° (Aitken et al., Inorganic Chemistry, 2000; COD 4320829). The relaxed volume is 4.1% smaller. In the measured cell, the relaxed fractional coordinates put every atom within 0.13 Å of its measured place."], "notes_on_the_results": {"notes": ["Relaxed KEuPSe₄: space group P2_1/m, 14 atoms in the primitive cell, 28.10 Å³ per atom, 4.54 g/cm³", "Neighbours: K has 8 Se at 3.36 to 3.57 Å [1 more Se at 4.26 Å]. Eu has 8 Se (6 at 3.02 to 3.10 and 2 at 3.55 Å) [1 more Se at 3.89 Å]. P has 4 Se (1 at 2.21, 1 at 2.22 and 2 at 2.23 Å). Se1 has 1 P at 2.22 Å, 3 Eu (1 at 3.06 and 2 at 3.55 Å) and 1 K at 3.50 Å. Se2 has 1 P at 2.21 Å, 1 Eu at 3.02 Å and 3 K (1 at 3.48 and 2 at 3.57 Å). Se3 has 1 P at 2.23 Å, 2 Eu at 3.05 and 3.10 Å and 2 K at 3.36 and 3.43 Å. The shortest Eu–P distance is 3.50 Å and K–P 3.81 Å.", "DFT ends in this structure both from the starting structure and from a learned potential's guess.", "Formation energy: −0.980 eV per atom, from bcc K (space group Im-3m), bcc Eu (space group Im-3m, antiferromagnetic in PBEsol), black P (space group Cmce; measured enthalpies usually start from red P or else from white P, which lies higher) and trigonal Se (space group P3_121).", "Magnetism: undecided, since the lowest states are too close to rank with confidence. One has a net moment of 6.9 μB per formula unit, and the results here are for another, which is antiferromagnetic, with no net moment. Spins are parallel out to 4.49 Å, and opposed in all of the Eu–Eu pairs at 5.24 Å and in all at 6.69 Å. The spins form (1 0 −1) layers 2.2 to 3.9 Å apart, two up and two down. The pairs that Se bridges at over 140° are Eu–Se–Eu at 6.69 Å (149°), all opposed; and Eu–Se–Eu at 6.82 Å (148°), all parallel. The moments within atomic spheres, whose radii are about 0.4 of each atom's shortest bond and so grow with it, are Eu ±6.73 μB.", "This is the lowest state found from ten collinear starts. On the structure relaxed from parallel spins, rougher runs with fewer k-points give the states these energies in meV per Eu, by the share of Eu–Eu pairs that are opposed: this order (none at 4.49 Å, all at 5.24 Å, all at 6.69 Å, none at 6.82 Å and none at 8.58 Å), −0.8; none at 4.49 Å, all at 5.24 Å, all at 6.69 Å, none at 6.82 Å and all at 8.58 Å, −0.7; parallel, 0; none at 4.49 Å, none at 5.24 Å, none at 6.69 Å, none at 6.82 Å and all at 8.58 Å, +0.3; half at 4.49 Å, half at 5.24 Å, all at 6.69 Å, all at 6.82 Å and half at 8.58 Å, +0.5. With the full k-points, and relaxed only where that promised a gain, this state lies 0.4 meV per Eu below parallel spins. Relaxing this order promised next to no gain, so its structure is the one to which the parallel start relaxed. The list leaves out further states, from +0.5 up.", "Band gap (PBEsol): none, or under 0.05 eV, as the valence and conduction bands touch or nearly do. The density of states at the Fermi level, averaged over about 0.1 eV, is 0.47 per eV per atom. But PBEsol puts europium's filled 4f states too high, which often closes a gap. The electrons here nearly fill whole bands, so the real crystal may well be a semiconductor."], "on_the_method": {"caveats": ["The density of states at the Fermi level, averaged over about 0.1 eV, is 0.47 per eV per atom. But PBEsol puts europium's filled 4f states too high, which often closes a gap."]}}, "run_times": {"this_calculation": ["PBEsol single point, 2 runs (14 atoms, 24 k-points, spin-polarised): 31 to 32 s each on 4 vCPUs (AMD EPYC).", "PBEsol single point, 17 runs (spin-polarised): from 9 s (14 atoms, 90 k-points, light settings) to 51 s (28 atoms, 120 k-points) on 16 vCPUs, summing to 6.5 min.", "PBEsol relaxation, 2 runs (14 atoms, spin-polarised): 33 s (36 k-points, 5 steps) and 78 s (96 k-points, 7 steps) on 16 vCPUs (Intel Xeon).", "PBEsol single point with band energies (28 atoms, 120 k-points, bands at 120 k-points, spin-polarised): 2.0 min on 16 vCPUs (AMD EPYC).", "Together these used 2.8 vCPU-hours."]}}